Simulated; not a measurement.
{"formula": "Mn2AtBr3", "space_group": "P-3m1", "property": "a calculation that gave no result", "of": {"calculation": "magnetocrystalline anisotropy", "settings": {"functional": "r2SCAN", "self-consistent": false}}, "method": {"name": "magnetocrystalline anisotropy, for the crystal as relaxed in r²SCAN+U+rVV10 (U = 1.7 eV on Mn)", "program": "dft"}, "notes": ["The remaining notes are on the crystal's structure and ground state.", "Nearly all the compounds of At from which the hull is built are copies of like elements' compounds, so a missing competing phase is likelier than usual.", "Spin–orbit coupling, left out unless a result names it, is strong in At. In our r²SCAN tests it raised four astatides' formation energies by 0.2 eV per At atom, lowered KAtF₄'s by as much, and narrowed the astatides' gaps by up to 0.9 eV.", "In our tests on five chlorides and bromides, the gap in r²SCAN with a U was up to 1.5 eV too narrow.", "With spin–orbit coupling a gap in r²SCAN+U+rVV10 is usually too narrow, so it needn't be nearer the real one than the gap without.", "r²SCAN+U+rVV10 can choose the wrong magnetic order, or give one to a crystal that really has none."], "caution": "The crystal's structure or ground state is in some doubt; see the notes after the results.", "structure": {"cell": {"a": 7.909, "c": 6.603}, "sites": [["Mn", "1a", 0, 0, 0], ["Mn", "3e", 0.5, 0, 0], ["At", "2d", "1/3", "2/3", 0.2845], ["Br", "6i", 0.1664, 0.8336, 0.7766]], "relaxed_in": "r²SCAN+U+rVV10 (U = 1.7 eV on Mn)", "starting_structure": "a guess, made by putting other elements into another crystal's structure, with its cell estimated from like compounds, by learned potentials and a fit to DFT's volumes"}, "ground_state": {"method": "r²SCAN+U+rVV10", "program": "dft", "energy_above_hull_meV_per_atom": 0, "magnetic_order": "antiferromagnetic"}, "notes_on_the_results": {"notes": ["The anisotropy is not settled, since the spins' response to spin–orbit coupling comes out unstable. An unstable response may be the method's fault, or the calculated collinear order may be no minimum.", "The remaining notes are on the crystal's structure and ground state.", "The ground state's band edges weren't searched for again with spin–orbit coupling, so its gap with that may be too wide."]}, "run_times": {"this_calculation": ["r²SCAN single point with force-theorem magnetic anisotropy, stopped by an error, 3 runs (24 atoms, 18 k-points, spin-polarised): 74 s to 2.7 min each on 16 vCPUs (Intel Xeon), summing to 5.9 min."]}}